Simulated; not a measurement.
{"formula": "Co2BeGe", "space_group": "Fm-3m", "property": "optical response and colour of a metal", "method": {"name": "r²SCAN", "program": "dft", "known_error": "In our tests on 21 metals, its reflectance near 633 nm missed the measured one by 4 percentage points in the median, but by 19 to 28 in copper, TiN and AuAl₂, and in an earlier test by 38 in VN."}, "notes": ["The spectrum is that of independent particles, without local fields or spin–orbit coupling. The free electrons' damping isn't calculated, but taken as 0.1 eV. The transitions between bands are smeared by 0.1 eV, and their lifetimes, which would smooth peaks and dips, are left out.", "A reflectance is a flat surface's at normal incidence, and the colour is that of its mirror reflection in daylight. They and ε are means over polarisations. The film is free-standing and has that mean ε, and the sunlight is AM1.5G. The sphere is far smaller than the wavelength, and a value for a range is a mean over photon energy.", "These are the figures of the magnetic order that is given, and can change much with that order. The plasma energy and colour can be far off if the moments are false. Its magnetic order, with its orbitals, has less symmetry than the structure, and so adds to any difference between polarisations. Domains, or warmth, would average that part out.", "The lowest plasmon is taken as the first energy at which ε₁ rises through zero with an ε₂ under 2, or under 5 if that zero is sharp. The strongest peak of energy loss can lie far higher. Over 8 eV ε₁ often grazes zero, so the plasmon can be many eV wide, and another zero could have counted. Its energy hasn't been tested against measurement.", "The remaining notes are on the crystal's structure and ground state.", "r²SCAN can give a metal moments that are too large, or that the real one lacks, and can choose the wrong order."], "caution": "The crystal's structure or ground state is in some doubt; see the notes after the results.", "values": {"unscreened_plasma_energy_of_free_electrons_eV": 4.57, "polarisation_of_plasmon_and_onset": "in the direction in which the crystal conducts best", "lowest_plasmon_eV": 22.61, "interband_onset_eV": null, "reflectance_percent": {"450 nm": 49, "550 nm": 51, "633 nm": 51, "650 nm": 51}, "permittivity_at_633_nm": {"ε1": 1.6, "ε2": 18}, "interband_ε2": {"0.5 eV": 20, "0.75 eV": 23, "1 eV": 24, "1.25 eV": 22, "1.5 eV": 22, "2 eV": 17, "3 eV": 10, "5 eV": 9.1}, "colour_CIELAB": {"L*": 76, "a*": 0, "b*": 2, "C*": 2}, "sunlight_absorbed_by_an_opaque_piece_percent": 46, "daylight_through_a_10_nm_film_percent": 27, "width_of_hyperbolic_range_eV": null, "absorption_of_a_small_sphere_in_water_um2_per_um3": {"400 to 700 nm": 18, "700 to 1350 nm": 6.1}, "mean_interband_ε2_from_800_to_2500_nm": 23}, "structure": {"cell": {"a": 5.453}, "sites": [["Co", "8c", 0.25, 0.25, 0.25], ["Be", "4a", 0, 0, 0], ["Ge", "4b", 0.5, 0.5, 0.5]], "relaxed_in": "r²SCAN", "starting_structure": "a calculated one from the Materials Project"}, "ground_state": {"method": "r²SCAN", "program": "dft", "energy_above_hull_meV_per_atom": 0, "magnetic_order": "antiferromagnetic"}, "notes_on_the_results": {"notes": ["The free electrons' plasma energy is 4.57 eV (4.9 along a, 4.9 along b and 3.7 along c). The plasmon is given for light polarised in the direction in which the crystal conducts best. That polarisation's ε₁ first rises through zero at 1.25 eV, but with an ε₂ of 23 that is too damped to count as a plasmon. The lowest zero that is sharp, or has little loss, is the plasmon at 22.61 eV.", "Up to 8 eV, the mean ε₂ of the transitions between bands has local peaks of 25 at 0.9 eV, 10 at 5.4 eV and 17 at 7.7 eV. For light polarised in the direction in which the crystal conducts best, the ε₂ of the transitions between bands is already over 1 at 0.3 eV, the lowest energy that is looked at, so no onset is given. A clear window, in which it stays under 1 just above the plasmon, is looked for only where the plasmon lies under 5 eV.", "At 633 nm, by axis, ε is −0.30 + 17i along a, −0.30 + 17i along b and 5.5 + 20i along c.", "Between 0.5 and 5 eV, a small sphere of it in water absorbs with its most prominent peak at 3.41 eV, where its cross-section for each volume is 47 μm² per μm³ and ε is −0.74 + 6.6i for the polarisation that absorbs most. The sphere's plasmon needs ε₁ near −3.5 and a small ε₂.", "From 0.61 eV to 1.25 eV, ε₁ is negative for one polarisation and positive for another, and that is the widest of several such stretches. But to count as hyperbolic it has to be larger in size than ε₂ in both, and no such range is 0.05 eV wide. Within that stretch it comes nearest at 0.76 eV, where ε is −17 + 26i along a and 7.7 + 34i along c.", "The order of its spins splits polarisations that the structure makes alike, so its contrast between polarisations and any hyperbolic range may owe something to that order, and aren't given as values.", "The remaining notes are on the crystal's structure and ground state.", "In its magnetic order, a distortion strains the crystal by up to 1.3%, which is averaged out in the structure that is given."]}, "run_times": {"this_property": ["r²SCAN single point with independent-particle optics (8 atoms, 1,134 k-points, 567-point k-mesh for the optics, 100 bands, k·p interpolation between the k-points, spin-polarised): 2.5 min on 4 vCPUs (Intel Xeon)."]}}